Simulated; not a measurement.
{"property": "core-level binding energies and their shifts (XPS)", "surface": "hydroxylated monoclinic HfO₂(-111), with 2.3 terminal OH, 2.3 bridging OH and 2.3 H₂O per nm²", "species": "Hf(NMe2)4 (tetrakis(dimethylamido)hafnium), after a reaction on the surface. It is split into C6H19HfN3 (with H from the slab, bonded to the surface's Hf and O) and C2H7N (with H from the slab, with no bond to the surface). Within the adsorbate 1 Hf–N bond opened. Within the slab 4 O–H bonds opened and 2 O–H bonds formed.", "structure_from": "r²SCAN+rVV10 in our DFT code relaxed it, after a search with a learned potential. That search was for the whole adsorbate and met this product on the way, so other products may lie lower, and the barrier to it wasn't calculated. In that functional it lies at -4.08 eV from the clean slab and the free adsorbate.", "series": ["Core levels of the products of the adsorption of compounds of Hf on hydroxylated monoclinic HfO₂(-111), with 2.3 terminal OH, 2.3 bridging OH and 2.3 H₂O per nm², changing the ligands", "Core levels of the products of the adsorption of the compounds M(NMe2)4 on hydroxylated monoclinic HfO₂(-111), with 2.3 terminal OH, 2.3 bridging OH and 2.3 H₂O per nm², changing the central atom M", "Core levels of the products of the adsorption of Hf(NMe2)4 on monoclinic HfO₂(-111), changing how the surface is ended"], "slab": "The slab was cut from the bulk crystal, with 3 trilayers, of which the lowest is held. Water was partly split on it, at places that were sought with the learned potential PET-MAD and ranked in r²SCAN+rVV10. Its back has the same ending, which is held too. Here its cell has 48 H, 84 O, 37 Hf, 8 C and 4 N in all, on 1.31 nm², which makes 0.76 of the added species per nm².", "definition": "A binding energy is the energy that takes one electron out of that atom's core shell, with the other electrons relaxed and the nuclei held, as in the main line of an X-ray photoelectron spectrum (XPS). It counts from the clean face's vacuum level, with the substrate's own lines held where they are on the clean face, as spectra are aligned in practice. A measured spectrum counts from the sample's Fermi level, and so lies several eV lower, so it's the distances between the lines here, the substrate's included, that compare with one. A shift is this line less the other, so that a positive one is a higher binding energy. Its initial-state part is the change in the depth of the shell's Kohn–Sham level without a hole, and its final-state part is the rest, which is negative where the hole is better screened. Satellites, multiplets and vibrations are left out.", "method": "Plane-wave PAW DFT in VASP 6.6.1, in r²SCAN, HSE06 and PBEsol, all on that one structure, with a cutoff of 450 eV, real-space projectors, Gaussian smearing of 0.05 eV, the Γ point, and the Coulomb kernel cut off across the vacuum. The PAW files are H, O, Hf_sv_GW, C and N_GW. Each energy is the difference of two self-consistent total energies, with and without the hole (ΔSCF). The hole is spherical and has no spin, and the rest of the core is frozen. The runs have no spin. The electron leaves the slab. Our own classical correction turns the thin slab, with a hole in every cell, into a thick solid with one hole. It treats the hole as a charge in a layered dielectric (after Komsa and Pasquarello, Phys. Rev. Lett. 110, 095505, 2013), whose permittivity is the slab's own answer to a field in r²SCAN. With a hole the bands' fillings are held, with few or no empty bands, so VASP's warnings of too few bands and of their order are expected. The energy is minimised until a step gains under 3 meV, or for at most 16 steps (twice, if those still gain over 30), in PBEsol from the ground state's orbitals, and then in each other functional from the last one's. That aims at the state which grows out of the ground state, though where the hole pulls an empty level down, electrons can drift into it. Charges are Bader's, from critic2, and count the hole's own. They're only a rough guide to a shift, since a hole makes its atom's basin swell, and the border between two atoms of one element moves easily. So a species' gain of Bader electrons overstates what the hole draws from the slab, most of all where its atom is bonded to the surface. A bond here is a distance within about 0.4 Å of the sum of two covalent radii.", "scale": "The calculation gives only differences, so each functional is made to match one measured line of each element, which no shift depends on: Hf 4f7/2 at 14.2 eV from the Fermi level in hafnium (as given by the X-Ray Data Booklet), with HSE06 made to match r²SCAN on HfCl4 gas instead; N 1s at 405.52 eV in NH3 gas (as given by Jana and Herbert, 2023); C 1s at 290.84 eV in CH4 gas (as given by Wang and Chong, 2025); O 1s at 539.9 eV in H2O gas (as given by Ozaki et al., 2016). ", "known_errors": "Our lab check was on OH, water and small molecules on oxides, half of them on TiO₂. r²SCAN missed 14 measured shifts between two lines of one element in one sample by 0.30 eV on average, or 11% of their mean size (HSE06 by 0.31 eV and PBEsol by 0.29 eV), and by 1.1 at most, and had the right sign in 14 of the 14 of 0.2 eV or more. It missed 4 distances between lines of unlike elements by 0.34 eV on average, or 0.16% (HSE06 by 0.26 eV and PBEsol by 0.53 eV), and by 0.5 at most. That met our own marks. It had no case like this one, with such a species on this sort of substrate, so these values' errors may be larger. A transition metal's own line in a compound is less sure: r²SCAN missed 6 measured shifts of Ti, Cr, Fe and Co between gases by 0.45 eV on average, or 18% (HSE06 by 0.30 eV). The scale of Hf is set in a metallic crystal, and carries over to other materials less well. On such scales r²SCAN's binding energies of gases were off from measurements by -0.1 to +0.1 eV for Sn, -1.2 to -0.3 eV for Ti, -1.1 to -0.3 eV for Cr, +0.3 to +0.4 eV for Fe and +0.2 to +0.9 eV for Co (at most 0.3%), and no other element was tested. A distance between such a line and another element's has that error too, and shifts between like compounds should be surer. On the molecules by which we chose the PAW files, r²SCAN's shifts differed on average from those of all-electron PySCF, whose whole core relaxes, by 0.04 eV for Hf (2%; 3 molecules; 0.25 eV in the final-state part alone), 0.04 eV for N (1%; 8 molecules; 0.02 eV in the final-state part alone), 0.05 eV for C (1%; 10 molecules; 0.03 eV in the final-state part alone) and 0.03 eV for O (2%; 8 molecules; 0.05 eV in the final-state part alone). In tests on a few insulators and semiconductors, a line moved by 0.03 eV on average and 0.16 at most with the holes twice as far apart, at the same coverage (21 holes, in PBEsol); by 0.03 eV on average and 0.10 at most with a thicker slab (9 holes, in PBEsol); by 0.01 eV on average and 0.08 at most with a finer k-mesh (15 holes, in PBEsol); by 0.03 eV on average and 0.13 at most with a cutoff of 600 eV and exact projectors (9 holes, in r²SCAN). Between our thin slabs of one compound, the distance of the substrate's own lines from each other varies by up to about 0.4 eV (0.7 in SrTiO₃). No shift of a surface species from a free molecule was checked against measurements, and such a one also has the error of the face's vacuum level. The lines are for this coverage, and include the field of the species in the other cells. In three PBEsol tests outside metals, a quarter of the coverage moved a line by 0.14 to 0.37 eV, or 14 to 27% of the species' change to the vacuum level. A line also depends on its structure: bonds 0.02 Å shorter moved one molecule's Hf 4f by 0.22 eV.", "not_calculated": "The lines of 2 further sorts of atom in or beside the species.", "substrate": {"about": "Its own lines are of a hole on one atom near the clean slab's middle, which is only 5 Å under its outermost atoms, moved by their initial-state shifts to the mean of that element's atoms there.", "binding_energy_eV": {"Hf 4f7/2": {"r²SCAN": 20.85, "HSE06": 20.83, "PBEsol": 20.5}, "O 1s": {"r²SCAN": 534.74, "HSE06": 534.72, "PBEsol": 534.89}}, "standard_deviation_of_those_atoms'_levels_in_r²SCAN_eV": {"Hf": 0.04, "O": 0.27}, "electronic_permittivity_in_the_slab's_middle_in_r²SCAN": 4.5, "change_of_the_vacuum_level_from_the_clean_face's_in_r²SCAN_eV": -0.95}, "lines": [{"line": "Hf 4f7/2", "atom": "Hf1", "which_is": "Hf in C6H19HfN3, bonded to 3 N, and to 3 O of the surface", "atoms_like_it_with_itself": 1, "bond_lengths_ang": {"N": [2.06, 2.21, 2.45], "surface O": [2.01, 2.12, 2.18]}, "height_over_the_clean_face's_outermost_heavy_atom_ang": 0.2, "binding_energy_eV": {"r²SCAN": 20.8, "HSE06": 20.81, "PBEsol": 20.42}, "shifts": [{"from": "the substrate's own line", "eV": {"r²SCAN": -0.05, "HSE06": -0.01, "PBEsol": -0.08}, "initial-state_part_in_r²SCAN_eV": -0.05, "final-state_part_in_r²SCAN_eV": 0.0}, {"from": "free Hf(NMe2)4's Hf bonded to 4 N", "eV": {"r²SCAN": 0.61, "HSE06": 0.63, "PBEsol": 0.5}, "initial-state_part_in_r²SCAN_eV": 1.51, "final-state_part_in_r²SCAN_eV": -0.9}], "in_r²SCAN": {"bader_charge_without_and_with_the_hole_e": [2.52, 2.58], "species'_gain_of_bader_electrons_with_the_hole": 0.41, "correction_for_the_hole's_images_already_included_eV": 2.75}}, {"line": "N 1s", "atom": "N2", "which_is": "N in C6H19HfN3, bonded to 2 C and Hf, and to Hf of the surface", "atoms_like_it_with_itself": 1, "bond_lengths_ang": {"C": [1.46, 1.47], "Hf": [2.21], "surface Hf": [2.38]}, "height_over_the_clean_face's_outermost_heavy_atom_ang": 0.4, "binding_energy_eV": {"r²SCAN": 402.8, "HSE06": 402.89, "PBEsol": 402.96}, "shifts": [{"from": "free Hf(NMe2)4's N bonded to 2 C and Hf", "eV": {"r²SCAN": -0.15, "HSE06": -0.11, "PBEsol": -0.17}, "initial-state_part_in_r²SCAN_eV": 0.98, "final-state_part_in_r²SCAN_eV": -1.13}], "in_r²SCAN": {"bader_charge_without_and_with_the_hole_e": [-1.31, -1.21], "species'_gain_of_bader_electrons_with_the_hole": 0.22, "correction_for_the_hole's_images_already_included_eV": 2.75}}, {"line": "C 1s", "atom": "C3", "which_is": "C in C6H19HfN3, bonded to 3 H and N", "atoms_like_it_with_itself": 4, "bond_lengths_ang": {"H": [1.09, 1.09, 1.1], "N": [1.46]}, "height_over_the_clean_face's_outermost_heavy_atom_ang": 0.8, "binding_energy_eV": {"r²SCAN": 289.91, "HSE06": 289.96, "PBEsol": 289.86}, "shifts": [{"from": "free Hf(NMe2)4's C bonded to 3 H and N (the mean of 8 such atoms, at 290.92 eV in r²SCAN, which lie from 290.85 to 290.98)", "eV": {"r²SCAN": -1.0, "HSE06": -0.98, "PBEsol": -1.04}, "initial-state_part_in_r²SCAN_eV": 0.25, "final-state_part_in_r²SCAN_eV": -1.25}], "in_r²SCAN": {"bader_charge_without_and_with_the_hole_e": [0.31, -0.8], "species'_gain_of_bader_electrons_with_the_hole": 0.17, "range_of_the_like_atoms'_initial-state_shifts_from_this_one_eV": [-0.18, 0.41], "correction_for_the_hole's_images_already_included_eV": 2.78}}, {"line": "C 1s", "atom": "C4", "which_is": "C in C6H19HfN3, bonded to 3 H and N", "atoms_like_it_with_itself": 2, "bond_lengths_ang": {"H": [1.09, 1.09, 1.1], "N": [1.47]}, "height_over_the_clean_face's_outermost_heavy_atom_ang": 3.1, "binding_energy_eV": {"r²SCAN": 291.28, "HSE06": 291.33, "PBEsol": 291.19}, "shifts": [{"from": "free Hf(NMe2)4's C bonded to 3 H and N (the mean of 8 such atoms, at 290.92 eV in r²SCAN, which lie from 290.85 to 290.98)", "eV": {"r²SCAN": 0.36, "HSE06": 0.39, "PBEsol": 0.3}, "initial-state_part_in_r²SCAN_eV": 1.16, "final-state_part_in_r²SCAN_eV": -0.8}], "in_r²SCAN": {"bader_charge_without_and_with_the_hole_e": [0.35, -0.79], "species'_gain_of_bader_electrons_with_the_hole": 0.16, "range_of_the_like_atoms'_initial-state_shifts_from_this_one_eV": [0.0, 0.1], "correction_for_the_hole's_images_already_included_eV": 3.05}}, {"line": "N 1s", "atom": "N5", "which_is": "N in C6H19HfN3, bonded to 2 C and Hf", "atoms_like_it_with_itself": 1, "bond_lengths_ang": {"C": [1.45, 1.45], "Hf": [2.06]}, "height_over_the_clean_face's_outermost_heavy_atom_ang": 1.6, "binding_energy_eV": {"r²SCAN": 402.43, "HSE06": 402.46, "PBEsol": 402.56}, "shifts": [{"from": "free Hf(NMe2)4's N bonded to 2 C and Hf", "eV": {"r²SCAN": -0.53, "HSE06": -0.55, "PBEsol": -0.57}, "initial-state_part_in_r²SCAN_eV": 0.45, "final-state_part_in_r²SCAN_eV": -0.98}], "in_r²SCAN": {"bader_charge_without_and_with_the_hole_e": [-1.3, -1.2], "species'_gain_of_bader_electrons_with_the_hole": 0.19, "correction_for_the_hole's_images_already_included_eV": 2.87}}, {"line": "N 1s", "atom": "N6", "which_is": "N in C6H19HfN3, bonded to H, 2 C and Hf", "atoms_like_it_with_itself": 1, "bond_lengths_ang": {"H": [1.03], "C": [1.47, 1.47], "Hf": [2.45]}, "hydrogen_bonds": ["donated to O, 1.91 Å from the H"], "height_over_the_clean_face's_outermost_heavy_atom_ang": 1.7, "binding_energy_eV": {"r²SCAN": 404.89, "HSE06": 404.98, "PBEsol": 404.91}, "shifts": [{"from": "free Hf(NMe2)4's N bonded to 2 C and Hf", "eV": {"r²SCAN": 1.93, "HSE06": 1.97, "PBEsol": 1.78}, "initial-state_part_in_r²SCAN_eV": 2.32, "final-state_part_in_r²SCAN_eV": -0.39}], "in_r²SCAN": {"bader_charge_without_and_with_the_hole_e": [-1.22, -1.2], "species'_gain_of_bader_electrons_with_the_hole": 0.18, "correction_for_the_hole's_images_already_included_eV": 2.92}}, {"line": "N 1s", "atom": "N7", "which_is": "N in C2H7N (which has no bond to the surface), bonded to H and 2 C", "atoms_like_it_with_itself": 1, "bond_lengths_ang": {"H": [1.02], "C": [1.46, 1.46]}, "hydrogen_bonds": ["accepted from O, 1.60 Å from the H", "donated to O, 1.94 Å from the H"], "height_over_the_clean_face's_outermost_heavy_atom_ang": 1.7, "binding_energy_eV": {"r²SCAN": 404.81, "HSE06": 404.9, "PBEsol": 404.85}, "shifts": [{"from": "free Hf(NMe2)4's N bonded to 2 C and Hf", "eV": {"r²SCAN": 1.85, "HSE06": 1.89, "PBEsol": 1.73}, "initial-state_part_in_r²SCAN_eV": 2.01, "final-state_part_in_r²SCAN_eV": -0.16}], "in_r²SCAN": {"bader_charge_without_and_with_the_hole_e": [-1.17, -1.19], "species'_gain_of_bader_electrons_with_the_hole": 0.17, "correction_for_the_hole's_images_already_included_eV": 2.93}}, {"line": "C 1s", "atom": "C8", "which_is": "C in C2H7N (which has no bond to the surface), bonded to 3 H and N", "atoms_like_it_with_itself": 2, "bond_lengths_ang": {"H": [1.09, 1.09, 1.1], "N": [1.46]}, "height_over_the_clean_face's_outermost_heavy_atom_ang": 2.3, "binding_energy_eV": {"r²SCAN": 291.22, "HSE06": 291.28, "PBEsol": 291.15}, "shifts": [{"from": "free Hf(NMe2)4's C bonded to 3 H and N (the mean of 8 such atoms, at 290.92 eV in r²SCAN, which lie from 290.85 to 290.98)", "eV": {"r²SCAN": 0.31, "HSE06": 0.34, "PBEsol": 0.26}, "initial-state_part_in_r²SCAN_eV": 1.03, "final-state_part_in_r²SCAN_eV": -0.72}], "in_r²SCAN": {"bader_charge_without_and_with_the_hole_e": [0.38, -0.74], "species'_gain_of_bader_electrons_with_the_hole": 0.12, "range_of_the_like_atoms'_initial-state_shifts_from_this_one_eV": [0.0, 0.09], "correction_for_the_hole's_images_already_included_eV": 2.99}}, {"line": "Hf 4f7/2", "atom": "Hf9", "which_is": "surface Hf bonded to 6 O, and to N of the species", "atoms_like_it_with_itself": 1, "bond_lengths_ang": {"O": [2.0, 2.08, 2.13, 2.16, 2.17, 2.36], "species N": [2.38]}, "height_over_the_clean_face's_outermost_heavy_atom_ang": -1.9, "binding_energy_eV": {"r²SCAN": 20.79, "HSE06": 20.77, "PBEsol": 20.43}, "shifts": [{"from": "the substrate's own line", "eV": {"r²SCAN": -0.07, "HSE06": -0.06, "PBEsol": -0.07}, "initial-state_part_in_r²SCAN_eV": -0.04, "final-state_part_in_r²SCAN_eV": -0.03}], "in_r²SCAN": {"bader_charge_without_and_with_the_hole_e": [2.61, 2.73], "correction_for_the_hole's_images_already_included_eV": 2.56}}, {"line": "O 1s", "atom": "O10", "which_is": "surface O bonded to 3 Hf, and to Hf of the species", "atoms_like_it_with_itself": 1, "bond_lengths_ang": {"Hf": [2.2, 2.29, 2.36], "species Hf": [2.18]}, "height_over_the_clean_face's_outermost_heavy_atom_ang": -1.5, "binding_energy_eV": {"r²SCAN": 534.74, "HSE06": 534.75, "PBEsol": 534.85}, "shifts": [{"from": "the substrate's own line", "eV": {"r²SCAN": 0.01, "HSE06": 0.03, "PBEsol": -0.03}, "initial-state_part_in_r²SCAN_eV": 0.09, "final-state_part_in_r²SCAN_eV": -0.08}], "in_r²SCAN": {"bader_charge_without_and_with_the_hole_e": [-1.37, -0.83], "correction_for_the_hole's_images_already_included_eV": 2.58}}, {"line": "O 1s", "atom": "O11", "which_is": "surface O bonded to 2 H and Hf", "atoms_like_it_with_itself": 1, "bond_lengths_ang": {"H": [0.99, 1.04], "Hf": [2.23]}, "hydrogen_bonds": ["accepted from O, 2.10 Å from the H", "donated to O, 1.72 Å from the H", "donated to N, 1.60 Å from the H"], "height_over_the_clean_face's_outermost_heavy_atom_ang": -0.3, "binding_energy_eV": {"r²SCAN": 537.49, "HSE06": 537.49, "PBEsol": 537.39}, "shifts": [{"from": "the substrate's own line", "eV": {"r²SCAN": 2.75, "HSE06": 2.77, "PBEsol": 2.5}, "initial-state_part_in_r²SCAN_eV": 1.54, "final-state_part_in_r²SCAN_eV": 1.21}], "in_r²SCAN": {"bader_charge_without_and_with_the_hole_e": [-1.36, -0.84], "correction_for_the_hole's_images_already_included_eV": 2.69}}, {"line": "O 1s", "atom": "O12", "which_is": "surface O bonded to 2 Hf, and to Hf of the species", "atoms_like_it_with_itself": 1, "bond_lengths_ang": {"Hf": [2.09, 2.17], "species Hf": [2.01]}, "height_over_the_clean_face's_outermost_heavy_atom_ang": -1.0, "binding_energy_eV": {"r²SCAN": 534.63, "HSE06": 534.64, "PBEsol": 534.78}, "shifts": [{"from": "the substrate's own line", "eV": {"r²SCAN": -0.11, "HSE06": -0.09, "PBEsol": -0.11}, "initial-state_part_in_r²SCAN_eV": -0.16, "final-state_part_in_r²SCAN_eV": 0.05}], "in_r²SCAN": {"bader_charge_without_and_with_the_hole_e": [-1.28, -0.78], "correction_for_the_hole's_images_already_included_eV": 2.62}}], "agreement_of_the_functionals": {"shifts_whose_sign_they_agree_on": 9, "shifts_whose_sign_they_disagree_on": 0, "other_shifts_within_0.1_eV_of_zero_in_one_or_more": 4, "their_mean_span": "0.10 eV, or 13% of the shifts' mean size"}, "clean_face's_top_atoms'_binding_energies_in_r²SCAN_eV": ["O bonded to 2 H and Hf, 0.0 Å deep: 537.98", "Hf bonded to 6 O, 2.1 Å deep: 21.13", "O bonded to H and Hf, 0.3 Å deep: 535.97", "O bonded to H and 2 Hf, 1.0 Å deep: 536.33", "Hf bonded to 7 O, 2.6 Å deep: 21.05", "O bonded to 3 Hf, 1.7 Å deep: 534.41", "O bonded to 4 Hf, 3.0 Å deep: 535.10", "O bonded to 3 Hf, 2.3 Å deep: 534.28"], "structure": {"about": "In Å, with z along the outward normal. The atoms with lines are numbered, and the rest of the species and the slab's nearest atoms follow.", "cell_ang": [[11.87, 0.0, 0.0], [-4.945, 11.033, 0.0], [0.0, 0.0, 25.0]], "atoms": ["Hf1 0.00 0.00 0.00", "N2 -0.74 2.08 0.23", "C3 -2.05 2.56 0.64", "C4 -1.63 0.23 2.86", "N5 1.46 -0.31 1.42", "N6 -1.86 -0.37 1.54", "N7 3.52 -4.21 1.46", "C8 4.54 -3.40 2.13", "Hf9 -0.37 2.21 -2.12", "O10 -1.31 0.07 -1.74", "O11 1.90 -3.48 -0.46", "O12 1.23 1.08 -1.18", "H 4.02 -4.85 0.85", "H -2.55 0.17 1.00", "C 2.72 -4.99 2.41", "H 4.08 -2.70 2.82", "H 5.26 -4.03 2.68", "H 5.09 -2.83 1.38", "H 3.34 -5.66 3.02", "H 1.99 -5.59 1.87", "H 2.19 -4.31 3.09", "C 1.35 -1.37 2.40", "C 2.77 0.31 1.50", "H 1.46 -1.00 3.43", "H 0.38 -1.88 2.33", "H 2.13 -2.13 2.24", "H 2.90 1.05 0.71", "H 3.57 -0.43 1.38", "H 2.92 0.80 2.48", "C 0.26 2.90 0.94", "H 0.05 3.96 0.78", "H 1.27 2.70 0.58", "H 0.24 2.71 2.02", "H -2.22 2.44 1.72", "H -2.14 3.63 0.41", "H -2.85 2.04 0.11", "C -2.53 -1.67 1.72", "H -2.86 -2.05 0.75", "H -1.84 -2.39 2.19", "H -3.41 -1.58 2.36", "H -1.02 1.13 2.77", "H -2.57 0.48 3.36", "H -1.08 -0.48 3.48", "H 1.08 -3.01 -0.17", "H 2.57 -3.60 0.33", "O -3.74 0.13 -0.50", "H -1.10 -2.56 0.17", "O 5.55 -5.15 -0.30", "O 0.93 3.72 -2.28", "O 0.60 1.24 -3.68", "Hf 2.31 0.31 -2.79", "H 1.14 -5.40 -0.78", "O -0.37 -2.08 -0.22", "O -2.13 2.09 -3.31", "O -1.50 4.02 -1.76", "Hf -0.92 -1.98 -2.43", "Hf 2.20 -3.13 -2.63", "H 6.46 -5.66 -0.25", "Hf -3.42 0.52 -2.50", "H -4.55 -1.73 -0.77", "H 5.83 -4.22 -0.40", "H -4.61 0.52 -0.26", "O -2.94 -1.43 -3.17", "O 0.23 -3.74 -2.49", "O 1.10 -1.33 -2.32", "O 4.19 -3.46 -1.91", "H 8.41 -6.67 0.03"]}, "run_times": ["the ground state of a slab in VASP, in PBEsol and then r²SCAN and then HSE06, with its answer to a field (181 atoms): 6,688 s on 16 vCPUs (Intel Xeon).", "a core hole of a slab in VASP, in PBEsol and then r²SCAN and then HSE06, 12 runs (181 atoms): 2,319 to 3,976 s each on 16 vCPUs (AMD EPYC, Intel Xeon)."]}